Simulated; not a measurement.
{"formula": "Sc4Pd3Au2", "space_group": "C2/m", "property": "Bader charges", "method": {"name": "r²SCAN, with Bader's analysis of the density", "program": "our DFT code", "known_error": "In our tests on over 100 crystals, our DFT code's and VASP's mean charges of an element differed by 0.01 e in the median, and by about 0.3 e at most, in perchlorates, where our DFT code's match a calculation with all the electrons."}, "notes": ["Sites are numbered by element in the order of the structure's list, and are given only where an element's atoms differ by 0.05 e or more.", "A Bader charge is not an oxidation state: in a salt it's usually smaller, and in an alloy it also counts how the atoms share the space.", "Our own script averages the atoms' charges, and gives any maximum of the density on a bond between two like atoms of a non-metal or metalloid to those atoms.", "Electrons between the atoms, as in an electride, count as an atom's unless the density has a maximum there.", "The values leave out spin–orbit coupling."], "structure": {"cell": {"a": 8.703, "b": 4.394, "c": 8.622, "beta": 99.49}, "sites": [["Sc", "4i", 0.042, 0, 0.3408], ["Sc", "4i", 0.3497, 0, 0.115], ["Pd", "2a", 0, 0, 0], ["Pd", "4i", 0.3443, 0, 0.4436], ["Au", "4i", 0.3043, 0, 0.782]], "relaxed_in": "r²SCAN", "starting_structure": "a calculated one from the Alexandria database"}, "values": {"mean_charges_e": {"Sc": 1.6, "Pd": -1.15, "Au": -1.48}, "charges_of_unlike_sites_e": {"Pd1": -1.4, "Pd2": -1.02}, "mean_basin_volumes_Å3": {"Sc": 10.9, "Pd": 22.5, "Au": 25.8}}, "ground_state": {"method": "r²SCAN", "program": "our DFT code", "energy_above_hull_meV_per_atom": 80, "magnetic_order": "none"}, "run_times": {"this_property": ["Our DFT code, r²SCAN single point with Bader charges (9 atoms, 576 k-points): 12 s on 16 vCPUs (AMD EPYC)."]}}